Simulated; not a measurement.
{"formula": "Cs3CeSc2S6", "space_group": "C2/m", "property": "Bader charges", "method": {"name": "r²SCAN+rVV10, with Bader's analysis of the density", "program": "our DFT code", "known_error": "In our tests on over 100 crystals, our DFT code's and VASP's mean charges of an element differed by 0.01 e in the median, and by about 0.3 e at most, in perchlorates, where our DFT code's match a calculation with all the electrons."}, "notes": ["A Bader charge is not an oxidation state: in a salt it's usually smaller, and in an alloy it also counts how the atoms share the space.", "Our own script averages the atoms' charges, and gives any maximum of the density on a bond between two like atoms of a non-metal or metalloid to those atoms.", "The remaining notes are on the crystal's structure and ground state.", "r²SCAN leaves the 4f electron of trivalent Ce at the Fermi level, which can make an insulator a metal. A partly filled 4f shell has several states in r²SCAN, and a calculation can end in one that is up to 0.1 eV per atom above the lowest.", "Beside the open 4f shell of trivalent Ce, Eu or Yb, the gap in r²SCAN+rVV10 usually opens at the 4f levels, and was 4 to 8 times too narrow in our tests on five oxides.", "r²SCAN+rVV10 can choose the wrong magnetic order, or give one to a crystal that really has none."], "caution": "The crystal's structure or ground state is in some doubt; see the notes after the results.", "structure": {"cell": {"a": 6.912, "b": 11.968, "c": 8.296, "beta": 106.15}, "sites": [["Cs", "2a", 0, 0, 0], ["Cs", "4g", 0, 0.337, 0], ["Ce", "2d", 0, 0.5, 0.5], ["Sc", "4h", 0, 0.1668, 0.5], ["S", "4i", 0.2034, 0, 0.6771], ["S", "8j", 0.2376, 0.3221, 0.6788]], "relaxed_in": "r²SCAN+rVV10", "starting_structure": "a calculated one from the Alexandria database"}, "values": {"mean_charges_e": {"Cs": 0.78, "Ce": 1.88, "Sc": 1.9, "S": -1.34}, "mean_basin_volumes_Å3": {"Cs": 34.1, "Ce": 20.2, "Sc": 10.6, "S": 31.0}}, "ground_state": {"method": "r²SCAN+rVV10", "program": "our DFT code", "energy_above_hull_meV_per_atom": 22, "magnetic_order": "ferromagnetic", "kind_of_order_is_decided_in_this_method": false}, "notes_on_the_results": {"notes": ["The remaining notes are on the crystal's structure and ground state.", "The magnetic order is undecided, since the lowest states are too close to rank with confidence."]}, "run_times": {"this_property": ["Our DFT code, r²SCAN+rVV10 single point with Bader charges (12 atoms, 144 k-points, spin-polarised): 65 s on 16 vCPUs (Intel Xeon)."]}}